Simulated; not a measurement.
{"film": "amorphous Ga–Zn oxide (Ga:Zn = 1:1)", "defect": "one added H", "method": "Plane-wave PAW DFT in VASP 6.6.1, with the potentials In_d, Ga_d_GW, Zn, O and H, at 450 eV, in a periodic amorphous cell of about 72 metal atoms, made self-consistent at the one k-point (¼, ¼, ¼). Each run begins with a rough one in PBEsol, which in a charged cell gives a BRMIX warning, as it starts from neutral atoms. Every run is a single point at a structure that r²SCAN relaxed in our DFT code, in a cell that a learned potential had quenched. A defect's structure is a minimum from a search about one site. It needn't be the lowest there, nor its charge the stable one. The cell has one defect for about 100 O, and a uniform background cancels any charge. Its O are matched to the perfect film's by the least movement, which also names any vacant site, and a distance from the defect is from the nearest of that site and its H. r²SCAN and LAK are meta-GGAs, and HSE06 is a screened hybrid. A shift is a core electron's binding energy, as XPS sees it, less its element's mean in the perfect cell. An initial-state shift has no hole, and is that of the depth of r²SCAN's 1s level, for the metals too. A shift with the hole comes from the cost in total energy of taking an electron from one atom's O 1s, In 3d, Ga 2p or Zn 2p shell and out of the cell, while the valence electrons relax, without spin, and the atoms and the other core electrons are held. That cost less the 1s level's depth is set against its mean over eight O, or two atoms of that metal, drawn at random from the perfect cell, and the difference is added to the initial-state shift. A defect's cell is aligned with the perfect one on the levels of the half of the atoms that lie furthest from the defect. The atoms described are any hydroxyl's O, the nearest metal to any H on metal and, where electrons are trapped, the nearby metal or pair of metals whose spheres gain most s electrons in r²SCAN. Beside an H, those must also match the metals that hold the electrons in our DFT code. If that leaves no O or no metal, the most changed one is added, which is that within 4 Å whose 1s level the defect moves most, up or down. In, Ga and Zn count as bonded to O within 2.65, 2.35 and 2.5 Å, and to H within 2.45, 2.2 and 2.25, and H to O within 1.3.", "film's_making": "The film is modelled by 8 cubic, periodic and stoichiometric cells of 162 atoms, with no surface and no hydrogen of their own. A learned potential cooled each from a melt, at 10 K/ps from 1,900 to 700 K, at no pressure. r²SCAN relaxed the cells to zero pressure, though a cube keeps a shear stress of about 1 GPa, and aged them: it put a vacancy (neutral, and +2) or a proton at each O, or a hydride beside each metal atom, relaxed, undid that and relaxed again, and kept any form that was over 0.04 eV lower with no O–O or metal–metal bond. A wider search can still find lower ones. A sputtered or ALD film isn't made so, and its structure may differ.", "known_errors": "An initial-state shift can have the wrong sign beside a defect: in our first 450 or so defects, r²SCAN's hole added 0.4 to 1.0 eV at a hydroxyl, and took 0.3 to 1.0 eV from a metal with trapped electrons, 0.2 ± 0.1 from a hydride's metal and 0.1 ± 0.2 from an O beside a vacancy. Beside a charged defect that was alone, with no free carriers, the shifts would be roughly 0.2 eV higher for each positive charge and lower for each negative one, which can be 100% of them, and that isn't added. The few drawn atoms leave the zero of the shifts with a hole unsure by about 0.04 eV, or 8% of a shift of 0.5 eV. In five defects' cells, a cutoff of 600 eV or four k-points moved r²SCAN's shifts by at most 0.01 eV, or 2% of their mean size. Between gases, such shifts were within about 5% of those of PySCF with all electrons, though each metal had only two or three gases. No larger cell was tried, and no second code has repeated a film.", "lab_check": "Against hydroxyls' measured O 1s shifts in eight crystalline hydroxides and oxyhydroxides, r²SCAN's were 14% (0.16 eV) off on average, mostly too small, which passes our bar of 25%. LAK's and HSE06's were 12% off. In amorphous InGaZnO₄, ZnGa₂O₄ and ZnAl₂O₄, seven separations of O 1s from a metal's line, less the same in that metal's own oxide, were 92% (0.23 eV) off in r²SCAN, which misses that bar, though the sources themselves scatter by 0.1 to 0.3 eV. The shifts of metal–metal bonds in GaSe and InSe had the right sign and were 33% too small, but are too few for a test. No shift at a vacancy or a hydride was checked.", "series": "XPS shifts: added H atoms in amorphous Ga–Zn oxide (Ga:Zn = 1:1)", "cell": {"name": "cell 4, site 148", "atoms_with_no_defect": "Ga36 Zn36 O90", "side_Å": 12.64, "film's_density_g/cm³": 5.17}, "charge": "−1", "hydrogen_is": "H on metal", "atoms_within_4_Å_of_the_defect_or_described_below,_by_their_numbers_in_this_cell,_xyz_in_Å": "H 162: 0.00 0.00 0.00; Ga 10: -0.52 -1.46 -0.07; Ga 31: -0.08 1.78 -1.81; O 153: -1.04 1.20 2.15; O 147: -1.86 1.18 -1.57; Zn 46: -2.16 1.60 0.35; O 155: 1.27 -1.23 2.16; O 148: 0.92 -2.61 -0.41; Ga 4: 0.07 -0.06 2.82; O 109: 1.65 2.05 -1.01; O 91: -1.36 -2.02 1.54; O 88: -1.83 -1.80 -1.34; O 81: 0.46 0.25 -2.85; Zn 51: 2.51 -1.49 0.69; O 157: -0.74 3.05 -0.32; Zn 55: 3.02 1.24 0.33; O 138: 3.18 -0.42 -0.78; O 136: 1.90 2.13 1.66; O 85: -3.34 -0.02 0.53; Ga 22: -2.62 -0.34 -2.16; Zn 45: 2.33 -0.17 -2.51; Ga 29: 0.74 3.26 0.73; Ga 6: -3.13 -1.47 1.58", "about_this_form": ["This form came from a search for H on metal, which usually isn't the lowest at this charge: in r²SCAN a hydroxyl beside a metal–metal bond is often lower.", "The film doesn't go back once this defect is undone, so its changes include a lasting rearrangement."], "atoms": [{"line": "O 1s of atom 147", "is": "the most changed O within 4 Å", "neighbours_(and_how_many_O_each_metal_has)": "Ga at 1.80 Å (4 O), Ga at 1.89 Å (5 O), Zn at 1.99 Å (5 O)", "from_the_defect_Å": 2.7, "in_the_perfect_film": "Ga at 1.90 Å (4 O), Ga at 1.93 Å (5 O), Ga at 2.10 Å (5 O), Zn at 2.12 Å (5 O)", "moved_from_there_Å": 1.24, "initial-state_shift_in_r²SCAN_eV": -0.8, "of_which_the_change_from_the_perfect_film_eV": -1.07, "shift_with_the_hole_eV": {"r²SCAN": -0.71, "LAK": -0.73, "HSE06": -0.73}}, {"line": "Ga 2p of atom 10", "is": "the nearest metal to an H on metal", "neighbours": "O at 1.85, 1.87 and 1.91 Å; H at 1.55 Å; nearest metal Ga at 3.09 Å", "from_the_defect_Å": 1.55, "in_the_perfect_film": "O at 1.89, 1.90, 1.94, 1.96 and 2.10 Å; nearest metal Ga at 2.91 Å", "moved_from_there_Å": 0.05, "initial-state_shift_in_r²SCAN_eV": -0.09, "of_which_the_change_from_the_perfect_film_eV": -0.17, "shift_with_the_hole_eV": {"r²SCAN": -0.17, "LAK": -0.18, "HSE06": -0.24}}], "other_atoms_within_4_Å": {"columns": "the atom (and its neighbours), its distance from the defect in Å, its initial-state shift in r²SCAN, and the change in that from the perfect film, in eV", "rows": ["Ga 31 (5 O) 2.54 -0.63 -0.20", "O 153 (Ga2Zn) 2.68 -0.35 0.05", "Zn 46 (5 O) 2.71 -0.53 -0.24", "O 155 (GaZn2, was Ga2Zn) 2.79 -0.63 -0.43", "O 148 (Ga2Zn2) 2.79 0.27 0.26", "Ga 4 (4 O) 2.82 0.25 -0.16", "O 109 (Ga2Zn2, was GaZn2) 2.82 -0.59 -0.05", "O 91 (Ga2Zn) 2.88 0.18 0.03", "O 88 (Ga2Zn) 2.89 -0.25 0.21", "O 81 (Ga2Zn) 2.90 -0.18 0.07", "Zn 51 (5 O) 3.00 -0.16 0.06", "O 157 (Ga2Zn2) 3.15 -0.57 -0.39", "Zn 55 (5 O) 3.28 -0.01 0.03", "O 138 (Zn4) 3.30 -0.16 0.01", "O 136 (Ga2Zn) 3.30 -0.17 -0.12", "O 85 (GaZn2) 3.38 -0.58 -0.15", "Ga 22 (4 O) 3.41 -0.47 -0.43", "Zn 45 (4 O) 3.43 -0.36 -0.03", "Ga 29 (5 O, was 4 O) 3.43 -0.37 -0.23", "Ga 6 (4 O) 3.80 -0.07 -0.07"]}, "initial-state_shifts_in_r²SCAN_of_the_cell's_90_O": {"mean_change_from_the_perfect_film_of_the_12_within_4_Å_eV": -0.13, "greatest_eV": {"here": 0.74, "at_the_same_sites_in_the_perfect_film": 1.13}, "number_over_+0.8_eV": {"here": 0, "at_the_same_sites_in_the_perfect_film": 2}}, "rough_addition_to_the_shifts_beside_the_defect_if_it_were_alone,_with_no_background_or_free_carriers,_as_a_point_charge_in_the_film's_calculated_static_permittivity_eV": -0.24, "mean_seconds_for_one_hole_on_16_vCPUs,_with_the_last_two_starting_from_r²SCAN's_orbitals": {"the start in PBEsol": 233, "r²SCAN": 306, "LAK": 350, "HSE06": 2674}, "run_times": ["r²SCAN ground state, with core levels and field gradients, in VASP, 2 runs (162 to 163 atoms): 352 to 566 s each on 16 vCPUs (AMD EPYC).", "single points with a core hole in r²SCAN, then LAK, then HSE06, in VASP, 2 runs (163 atoms): 3,302 to 3,826 s each on 16 vCPUs (AMD EPYC).", "LAK ground state, with core levels and field gradients, in VASP (163 atoms): 487 s on 16 vCPUs (AMD EPYC).", "HSE06 ground state, with core levels and field gradients, in VASP (163 atoms): 2,138 s on 16 vCPUs (AMD EPYC)."]}